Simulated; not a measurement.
{"formula": "SrBiIn2O6", "space_group": "R3", "property": "orbital make-up of the electronic states", "method": {"name": "r²SCAN, with Löwdin's projections of the states", "program": "our DFT code", "known_error": "In our tests on 61 crystals, our DFT code and VASP agreed within 0.05 eV on a centre and 1 point on a share nine times in ten, but another choice of orbitals often changes a share by 10 to 60% of itself, and typically moves a centre by 0.1 eV, or by 0.3 for an early metal's d and 0.7 for a metal's p."}, "notes": ["Our DFT code projects the states on free atoms' orbitals, made orthogonal by Löwdin's method, and our own script averages over energy, so counts and shares are approximate.", "A shell's centre is the mean energy of the middle 80% of its filled states, over all its element's atoms, and its marks are the means around their 10% and 90% points. Its count includes its share of the bonds, so a formally empty shell has one too.", "What a shell has below the lowest energy that is counted, as in the 2s bands of N, O and F, is left out, so its count can be short.", "Energies are from the valence-band top, and states are counted down to −12 eV, or −17 for Bi 6s and In 5s. A shell may have gaps between its marks, so its centre is a mean and needn't be a level. Weight in a distant band can pull a mark far out, and the centre too.", "The shares of the highest filled and the lowest empty state are means over any states that are degenerate with them. Those within 0.3 eV can differ, since a flatter band nearby can outweigh that state.", "The rest of the states lies in shells that aren't named, such as most elements' outer s, or in no orbital, as between the atoms. Most metals' empty p shells aren't projected on, so their neighbours' counts and shares take in part of that weight.", "The empty d shell of Sr is projected on for the shares, and not for the counts.", "The d shell of Sr is wide enough to take in part of the neighbours' states, so its weight in the filled states can be too high.", "These states are calculated without spin–orbit coupling, which would split Bi 6p and In 5p.", "The remaining notes are on the crystal's structure and ground state.", "The gap of an oxide of Zn, Cd, In or tetravalent Sn in r²SCAN is often half the real one.", "r²SCAN can choose the wrong magnetic order, or give one to a crystal that really has none."], "caution": "The crystal's structure or ground state is in some doubt; see the notes after the results.", "values": {"filled_shells": {"Bi 6s": {"electrons_per_atom": 1.5, "centre_eV": -8.86, "lower_mark_eV": -9.6, "upper_mark_eV": -1.9}, "Bi 6p": {"electrons_per_atom": 1.3, "centre_eV": -3.97, "lower_mark_eV": -5.0, "upper_mark_eV": -2.5}, "In 5s": {"electrons_per_atom": 0.6, "centre_eV": -5.46, "lower_mark_eV": -6.7, "upper_mark_eV": -3.4}, "In 5p": {"electrons_per_atom": 0.7, "centre_eV": -3.59, "lower_mark_eV": -5.1, "upper_mark_eV": -2.1}, "O 2p": {"electrons_per_atom": 5.0, "centre_eV": -2.57, "lower_mark_eV": -5.0, "upper_mark_eV": -1.2}}, "shares_within_0.3_eV_of_the_valence_band_top_percent": {"O 2p": 71, "Bi 6s": 19, "Bi 6p": 3, "In 5p": 1, "Sr 4d": 1, "In 5s": 1, "the rest": 4}, "shares_within_0.3_eV_of_the_conduction_band_bottom_percent": {"O 2p": 70, "Bi 6s": 20, "Bi 6p": 2, "In 5p": 2, "Sr 4d": 1, "In 5s": 1, "the rest": 4}, "shares_of_the_highest_filled_state_percent": {"O 2p": 72, "Bi 6s": 20, "Bi 6p": 3, "Sr 4d": 1, "In 5p": 1, "the rest": 3}, "shares_of_the_lowest_empty_state_percent": {"O 2p": 66, "Bi 6s": 22, "Bi 6p": 3, "In 5s": 2, "In 5p": 1, "Sr 4d": 1, "the rest": 5}}, "structure": {"cell": {"a": 5.788, "c": 14.761}, "sites": [["Sr", "3a", 0, 0, 0], ["Bi", "3a", 0, 0, 0.4784], ["In", "3a", 0, 0, 0.2648], ["In", "3a", 0, 0, 0.7698], ["O", "9b", 0.014, 0.382, 0.5294], ["O", "9b", 0.0331, 0.605, 0.0382]], "relaxed_in": "r²SCAN", "starting_structure": "a calculated one from the Alexandria database"}, "ground_state": {"method": "r²SCAN", "program": "our DFT code", "energy_above_hull_meV_per_atom": 75, "magnetic_order": "antiferromagnetic"}, "notes_on_the_results": {"notes": ["The remaining notes are on the crystal's structure and ground state.", "By the formula's charges, its Bi has a partly filled s shell, so in the real crystal those ions may split into two valences, and have no moments. In our tests the lowest forms of BaBiO₃, SrBiO₃ and BiO₂ had two Bi sites and no moments."]}, "run_times": {"this_property": ["Our DFT code, r²SCAN single point with density of states, 2 runs (20 atoms, 100 k-points, 700-point k-mesh for the density of states, spin-polarised): 5.2 to 5.4 min each on 16 vCPUs (AMD EPYC).", "Of these, the runs added for the analysis of the shells (methods run: r²SCAN) used 87 vCPU-minutes.", "Of these, the runs added for the analysis of the band edges (methods run: r²SCAN) used 84 vCPU-minutes.", "A calculation may also rest on runs that weren't added for it."]}}